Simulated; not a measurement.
{"series": "Selective deposition: a layer of imidazole on each surface", "what_changes": "the surface", "about": "These values are gathered from the members' own records, and the series may have further members that aren't given here. A pair of members is compared in the methods that have both. The methods disagree on it if two put it in opposite orders, each by more than any stated margin, and it's otherwise too close to tell if one is within that margin. Signs are counted likewise. A percentage is null where the mean size is within the margin. Agreement between methods doesn't show that they're right.", "quantities": [{"quantity": "the energy of adding the first molecule, in eV", "methods_and_checks": [{"for": ["amorphous Al₂O₃ with 7.2 OH per nm²", "amorphous HfO₂ with 6.7 OH per nm²", "amorphous SiO₂ with 4.1 OH per nm²", "amorphous Si₃N₄ with 4.3 NH₂ and 4.3 NH per nm²"], "about": "Plane-wave PAW DFT on slabs in the DFT code, with no zero-point terms. Learned potentials proposed the packings, r²SCAN+rVV10 relaxed them, and any other method is a single point on those. Each energy is that of its own equation, and the full layer is by our own criterion. A lower packing may exist. This method's transition states missed our check against measurements: r²SCAN+rVV10 put 18 of 19, mostly of small molecules on silicon and metals, lower against the gas than experiments do, and was off by 0.38 eV on average (76% of their mean size, or 3.7 decades in a rate at 250 °C), and rev-vdW-DF2 by 0.30 eV (59%). A second check judged r²SCAN+rVV10's mean errors by pass marks that we fixed beforehand. Its measurements are mostly of small molecules, and its desorptions mostly of weakly bound ones, near 200 K. The 55 free-energy barriers to desorption from metals were 22% off, mostly too high, which passes, but is no better than guessing one value for all (rev-vdW-DF2 was 30% off, mostly too low, and misses). Without Au and Ag r²SCAN+rVV10's error is 32%, which would miss. The 31 on bare oxides and graphite were 18% off, which passes (rev-vdW-DF2 was 29% off, and misses). The 20 prefactors of desorption were 1.5 decades off, mostly too high, which only just passes, but is no better than guessing one value for all. The 16 free-energy barriers to a first reaction on metals were 26% off, mostly too low, which misses (rev-vdW-DF2 was 26% off, mostly too low, and misses). The 14 free-energy barriers to a layer's decomposition on metals were 51% off, mostly too high, which misses, and is no better than guessing one value for all (rev-vdW-DF2 was 50% off, and misses). The worst was four times too high, in a perfect layer that left its fragments no free site, and 3 more layers gave no value. The 10 chances that a precursor reacts at a collision were 4.2 decades off, too high in 8, which misses, and is no better than guessing one value for all (rev-vdW-DF2 was 4.0 decades off, too high in 8, and misses). About half of those references are our estimates from the dose that saturates a face, whereas the calculation is for its best site. The 12 chances that H₂ or CH₄ reacts at a collision with a metal were 1.6 decades off, too high in 12, which passes (rev-vdW-DF2 was 1.0 decades off, too high in 10, and passes). The 43 full layers' densities were 27% off, which misses. On metals the outcome was right for 42 of 43 molecules that react on heating, and 18 of 27 that leave whole, which misses. Another 5 of its slowest cases hadn't ended. No rate was checked for a precursor of Mo, Ru or Hf, on a native oxide, or for any precursor on a layer. These are calculated steps on ideal slabs, and no forecast of whether or where a film grows, even where the methods agree. A rule that we built on such steps called 22 of 50 published cases of selective deposition rightly (44%), where always saying “no selectivity” gets 25."}, {"for": ["bare Cu(111)", "bare Mo(110)", "bare Ru(0001)", "bare TiN(100)", "bare W(110)"], "about": "Plane-wave PAW DFT on slabs in the DFT code, with no zero-point terms. Learned potentials proposed the packings, r²SCAN+rVV10 relaxed them, and any other method is a single point on those. Each energy is that of its own equation, and the full layer is by our own criterion. A lower packing may exist. This method's transition states missed our check against measurements: r²SCAN+rVV10 put 18 of 19, mostly of small molecules on silicon and metals, lower against the gas than experiments do, and was off by 0.38 eV on average (76% of their mean size, or 3.7 decades in a rate at 250 °C), and rev-vdW-DF2 by 0.30 eV (59%). A second check judged r²SCAN+rVV10's mean errors by pass marks that we fixed beforehand. Its measurements are mostly of small molecules, and its desorptions mostly of weakly bound ones, near 200 K. The 55 free-energy barriers to desorption from metals were 22% off, mostly too high, which passes, but is no better than guessing one value for all (rev-vdW-DF2 was 30% off, mostly too low, and misses). Without Au and Ag r²SCAN+rVV10's error is 32%, which would miss. The 31 on bare oxides and graphite were 18% off, which passes (rev-vdW-DF2 was 29% off, and misses). The 20 prefactors of desorption were 1.5 decades off, mostly too high, which only just passes, but is no better than guessing one value for all. The 16 free-energy barriers to a first reaction on metals were 26% off, mostly too low, which misses (rev-vdW-DF2 was 26% off, mostly too low, and misses). The 14 free-energy barriers to a layer's decomposition on metals were 51% off, mostly too high, which misses, and is no better than guessing one value for all (rev-vdW-DF2 was 50% off, and misses). The worst was four times too high, in a perfect layer that left its fragments no free site, and 3 more layers gave no value. The 10 chances that a precursor reacts at a collision were 4.2 decades off, too high in 8, which misses, and is no better than guessing one value for all (rev-vdW-DF2 was 4.0 decades off, too high in 8, and misses). About half of those references are our estimates from the dose that saturates a face, whereas the calculation is for its best site. The 12 chances that H₂ or CH₄ reacts at a collision with a metal were 1.6 decades off, too high in 12, which passes (rev-vdW-DF2 was 1.0 decades off, too high in 10, and passes). The 43 full layers' densities were 27% off, which misses. On metals the outcome was right for 42 of 43 molecules that react on heating, and 18 of 27 that leave whole, which misses. Another 5 of its slowest cases hadn't ended. No rate was checked for a precursor of Mo, Ru or Hf, on a native oxide, or for any precursor on a layer. The agreement is also counted without RPBE, for lack of a dispersion term. These are calculated steps on ideal slabs, and no forecast of whether or where a film grows, even where the methods agree. A rule that we built on such steps called 22 of 50 published cases of selective deposition rightly (44%), where always saying “no selectivity” gets 25."}], "members": [{"member": "amorphous Al₂O₃ with 7.2 OH per nm²", "note": "imidazole → imidazole*, up to 1.8 per nm². Its own record lists a doubt.", "r²SCAN+rVV10": -1.55, "rev-vdW-DF2": -1.45, "optB88-vdW": -1.58, "HSE06-D3(BJ)": -1.52, "ωB97M-V": -1.59}, {"member": "amorphous HfO₂ with 6.7 OH per nm²", "note": "imidazole + OH* → C₃H₃N₂* + H₂O, up to 3.3 per nm². Its own record lists a doubt.", "r²SCAN+rVV10": 0.03, "rev-vdW-DF2": 0.12, "optB88-vdW": 0.05, "HSE06-D3(BJ)": -0.1, "ωB97M-V": -0.01}, {"member": "amorphous SiO₂ with 4.1 OH per nm²", "note": "imidazole → imidazole*, up to 4.8 per nm². Its own record lists a doubt.", "r²SCAN+rVV10": -1.29, "rev-vdW-DF2": -1.28, "optB88-vdW": -1.43, "HSE06-D3(BJ)": -1.36, "ωB97M-V": -1.26}, {"member": "amorphous Si₃N₄ with 4.3 NH₂ and 4.3 NH per nm²", "note": "imidazole → C₃H₃N₂* + H*, up to 1.7 per nm². Each opens a bond of the face's. Its own record lists a doubt.", "r²SCAN+rVV10": -1.41, "rev-vdW-DF2": -1.15, "optB88-vdW": -1.32, "HSE06-D3(BJ)": -1.42, "ωB97M-V": -1.43}, {"member": "bare Cu(111)", "note": "imidazole → C₃H₃N₂* + ½ H₂ (scission of one of its C–H bonds), up to 6.1 per nm².", "r²SCAN+rVV10": -0.74, "rev-vdW-DF2": -0.48, "optB88-vdW": -0.49, "RPBE": 0.42}, {"member": "bare Mo(110)", "note": "imidazole → C₃H₃N₂* + ½ H₂ (scission of one of its C–H bonds), up to 5.9 per nm².", "r²SCAN+rVV10": -2.53, "rev-vdW-DF2": -2.32, "optB88-vdW": -2.26, "RPBE": -1.24}, {"member": "bare Ru(0001)", "note": "imidazole → C₃H₃N₂* + ½ H₂ (scission of its N–H bond), up to 4.4 per nm². Its own record lists a doubt.", "r²SCAN+rVV10": -1.72, "rev-vdW-DF2": -1.44, "optB88-vdW": -1.35, "RPBE": -0.11}, {"member": "bare TiN(100)", "note": "imidazole → C₃H₃N₂* + ½ H₂ (scission of its N–H bond at the face's N), up to 3.9 per nm².", "r²SCAN+rVV10": -1.32, "rev-vdW-DF2": -1.05, "optB88-vdW": -1.2, "RPBE": -0.12}, {"member": "bare W(110)", "note": "imidazole → C₃H₃N₂* + ½ H₂ (scission of one of its C–H bonds), up to 6.1 per nm².", "r²SCAN+rVV10": -2.39, "rev-vdW-DF2": -2.13, "optB88-vdW": -2.07, "RPBE": -1.07}], "agreement": {"margin": 0.03, "all methods but RPBE": {"on_each_member's_sign": {"agree": 8, "disagree": 1}, "on_each_pair's_order": {"agree": 31, "disagree": 3, "too_close_to_tell": 2}}, "all methods": {"on_each_member's_sign": {"agree": 7, "disagree": 2}, "on_each_pair's_order": {"agree": 30, "disagree": 3, "too_close_to_tell": 3}}, "rev-vdW-DF2 against r²SCAN+rVV10": {"on_each_member's_sign": {"agree": 8, "disagree": 0, "too_close_to_tell": 1}, "on_each_pair's_order": {"agree": 33, "disagree": 1, "too_close_to_tell": 2}, "mean_difference": 0.193, "mean_absolute_difference_as_percent_of_the_mean_size": 13.4, "mean_absolute_difference_in_changes_between_members_as_percent_of_their_mean_size": 12.2}, "optB88-vdW against r²SCAN+rVV10": {"on_each_member's_sign": {"agree": 8, "disagree": 0, "too_close_to_tell": 1}, "on_each_pair's_order": {"agree": 31, "disagree": 3, "too_close_to_tell": 2}, "mean_difference": 0.141, "mean_absolute_difference_as_percent_of_the_mean_size": 12.4, "mean_absolute_difference_in_changes_between_members_as_percent_of_their_mean_size": 23.0}, "HSE06-D3(BJ) against r²SCAN+rVV10": {"on_each_member's_sign": {"agree": 3, "disagree": 0, "too_close_to_tell": 1}, "on_each_pair's_order": {"agree": 6, "disagree": 0}, "mean_difference": -0.045, "mean_absolute_difference_as_percent_of_the_mean_size": 5.6, "mean_absolute_difference_in_changes_between_members_as_percent_of_their_mean_size": 11.1}, "ωB97M-V against r²SCAN+rVV10": {"on_each_member's_sign": {"agree": 3, "disagree": 0, "too_close_to_tell": 1}, "on_each_pair's_order": {"agree": 6, "disagree": 0}, "mean_difference": -0.0175, "mean_absolute_difference_as_percent_of_the_mean_size": 3.0, "mean_absolute_difference_in_changes_between_members_as_percent_of_their_mean_size": 4.7}, "RPBE against r²SCAN+rVV10": {"on_each_member's_sign": {"agree": 4, "disagree": 1}, "on_each_pair's_order": {"agree": 9, "disagree": 0, "too_close_to_tell": 1}, "mean_difference": 1.32, "mean_absolute_difference_as_percent_of_the_mean_size": 75.6, "mean_absolute_difference_in_changes_between_members_as_percent_of_their_mean_size": 21.9}}}, {"quantity": "the mean energy of adding a molecule, up to the full layer, in eV", "methods_and_checks": [{"for": ["amorphous Al₂O₃ with 7.2 OH per nm²", "amorphous HfO₂ with 6.7 OH per nm²", "amorphous SiO₂ with 4.1 OH per nm²", "amorphous Si₃N₄ with 4.3 NH₂ and 4.3 NH per nm²"], "about": "Plane-wave PAW DFT on slabs in the DFT code, with no zero-point terms. Learned potentials proposed the packings, r²SCAN+rVV10 relaxed them, and any other method is a single point on those. Each energy is that of its own equation, and the full layer is by our own criterion. A lower packing may exist. This method's transition states missed our check against measurements: r²SCAN+rVV10 put 18 of 19, mostly of small molecules on silicon and metals, lower against the gas than experiments do, and was off by 0.38 eV on average (76% of their mean size, or 3.7 decades in a rate at 250 °C), and rev-vdW-DF2 by 0.30 eV (59%). A second check judged r²SCAN+rVV10's mean errors by pass marks that we fixed beforehand. Its measurements are mostly of small molecules, and its desorptions mostly of weakly bound ones, near 200 K. The 55 free-energy barriers to desorption from metals were 22% off, mostly too high, which passes, but is no better than guessing one value for all (rev-vdW-DF2 was 30% off, mostly too low, and misses). Without Au and Ag r²SCAN+rVV10's error is 32%, which would miss. The 31 on bare oxides and graphite were 18% off, which passes (rev-vdW-DF2 was 29% off, and misses). The 20 prefactors of desorption were 1.5 decades off, mostly too high, which only just passes, but is no better than guessing one value for all. The 16 free-energy barriers to a first reaction on metals were 26% off, mostly too low, which misses (rev-vdW-DF2 was 26% off, mostly too low, and misses). The 14 free-energy barriers to a layer's decomposition on metals were 51% off, mostly too high, which misses, and is no better than guessing one value for all (rev-vdW-DF2 was 50% off, and misses). The worst was four times too high, in a perfect layer that left its fragments no free site, and 3 more layers gave no value. The 10 chances that a precursor reacts at a collision were 4.2 decades off, too high in 8, which misses, and is no better than guessing one value for all (rev-vdW-DF2 was 4.0 decades off, too high in 8, and misses). About half of those references are our estimates from the dose that saturates a face, whereas the calculation is for its best site. The 12 chances that H₂ or CH₄ reacts at a collision with a metal were 1.6 decades off, too high in 12, which passes (rev-vdW-DF2 was 1.0 decades off, too high in 10, and passes). The 43 full layers' densities were 27% off, which misses. On metals the outcome was right for 42 of 43 molecules that react on heating, and 18 of 27 that leave whole, which misses. Another 5 of its slowest cases hadn't ended. No rate was checked for a precursor of Mo, Ru or Hf, on a native oxide, or for any precursor on a layer. These are calculated steps on ideal slabs, and no forecast of whether or where a film grows, even where the methods agree. A rule that we built on such steps called 22 of 50 published cases of selective deposition rightly (44%), where always saying “no selectivity” gets 25."}, {"for": ["bare Cu(111)", "bare Mo(110)", "bare Ru(0001)", "bare TiN(100)", "bare W(110)"], "about": "Plane-wave PAW DFT on slabs in the DFT code, with no zero-point terms. Learned potentials proposed the packings, r²SCAN+rVV10 relaxed them, and any other method is a single point on those. Each energy is that of its own equation, and the full layer is by our own criterion. A lower packing may exist. This method's transition states missed our check against measurements: r²SCAN+rVV10 put 18 of 19, mostly of small molecules on silicon and metals, lower against the gas than experiments do, and was off by 0.38 eV on average (76% of their mean size, or 3.7 decades in a rate at 250 °C), and rev-vdW-DF2 by 0.30 eV (59%). A second check judged r²SCAN+rVV10's mean errors by pass marks that we fixed beforehand. Its measurements are mostly of small molecules, and its desorptions mostly of weakly bound ones, near 200 K. The 55 free-energy barriers to desorption from metals were 22% off, mostly too high, which passes, but is no better than guessing one value for all (rev-vdW-DF2 was 30% off, mostly too low, and misses). Without Au and Ag r²SCAN+rVV10's error is 32%, which would miss. The 31 on bare oxides and graphite were 18% off, which passes (rev-vdW-DF2 was 29% off, and misses). The 20 prefactors of desorption were 1.5 decades off, mostly too high, which only just passes, but is no better than guessing one value for all. The 16 free-energy barriers to a first reaction on metals were 26% off, mostly too low, which misses (rev-vdW-DF2 was 26% off, mostly too low, and misses). The 14 free-energy barriers to a layer's decomposition on metals were 51% off, mostly too high, which misses, and is no better than guessing one value for all (rev-vdW-DF2 was 50% off, and misses). The worst was four times too high, in a perfect layer that left its fragments no free site, and 3 more layers gave no value. The 10 chances that a precursor reacts at a collision were 4.2 decades off, too high in 8, which misses, and is no better than guessing one value for all (rev-vdW-DF2 was 4.0 decades off, too high in 8, and misses). About half of those references are our estimates from the dose that saturates a face, whereas the calculation is for its best site. The 12 chances that H₂ or CH₄ reacts at a collision with a metal were 1.6 decades off, too high in 12, which passes (rev-vdW-DF2 was 1.0 decades off, too high in 10, and passes). The 43 full layers' densities were 27% off, which misses. On metals the outcome was right for 42 of 43 molecules that react on heating, and 18 of 27 that leave whole, which misses. Another 5 of its slowest cases hadn't ended. No rate was checked for a precursor of Mo, Ru or Hf, on a native oxide, or for any precursor on a layer. The agreement is also counted without RPBE, for lack of a dispersion term. These are calculated steps on ideal slabs, and no forecast of whether or where a film grows, even where the methods agree. A rule that we built on such steps called 22 of 50 published cases of selective deposition rightly (44%), where always saying “no selectivity” gets 25."}], "members": [{"member": "amorphous Al₂O₃ with 7.2 OH per nm²", "note": "imidazole → imidazole*, up to 1.8 per nm². Its own record lists a doubt.", "r²SCAN+rVV10": -1.31, "rev-vdW-DF2": -1.15, "optB88-vdW": -1.29, "HSE06-D3(BJ)": -1.3, "ωB97M-V": -1.37}, {"member": "amorphous HfO₂ with 6.7 OH per nm²", "note": "imidazole + OH* → C₃H₃N₂* + H₂O, up to 3.3 per nm². Its own record lists a doubt.", "r²SCAN+rVV10": 0.24, "rev-vdW-DF2": 0.29, "optB88-vdW": 0.21, "HSE06-D3(BJ)": 0.15, "ωB97M-V": 0.18}, {"member": "amorphous SiO₂ with 4.1 OH per nm²", "note": "imidazole → imidazole*, up to 4.8 per nm². Its own record lists a doubt.", "r²SCAN+rVV10": -0.99, "rev-vdW-DF2": -0.94, "optB88-vdW": -1.08, "HSE06-D3(BJ)": -1.0, "ωB97M-V": -0.98}, {"member": "amorphous Si₃N₄ with 4.3 NH₂ and 4.3 NH per nm²", "note": "imidazole → C₃H₃N₂* + H*, up to 1.7 per nm². Each opens a bond of the face's. Its own record lists a doubt.", "r²SCAN+rVV10": -1.33, "rev-vdW-DF2": -1.16, "optB88-vdW": -1.32, "HSE06-D3(BJ)": -1.33, "ωB97M-V": -1.35}, {"member": "bare Cu(111)", "note": "imidazole → C₃H₃N₂* + ½ H₂ (scission of one of its C–H bonds), up to 6.1 per nm².", "r²SCAN+rVV10": -0.61, "rev-vdW-DF2": -0.34, "optB88-vdW": -0.4, "RPBE": 0.9}, {"member": "bare Mo(110)", "note": "imidazole → C₃H₃N₂* + ½ H₂ (scission of one of its C–H bonds), up to 5.9 per nm².", "r²SCAN+rVV10": -1.86, "rev-vdW-DF2": -1.69, "optB88-vdW": -1.69, "RPBE": -0.29}, {"member": "bare Ru(0001)", "note": "imidazole → C₃H₃N₂* + ½ H₂ (scission of its N–H bond), up to 4.4 per nm². Its own record lists a doubt.", "r²SCAN+rVV10": -1.29, "rev-vdW-DF2": -1.03, "optB88-vdW": -1.0}, {"member": "bare TiN(100)", "note": "imidazole → C₃H₃N₂* + ½ H₂ (scission of its N–H bond at the face's N), up to 3.9 per nm².", "r²SCAN+rVV10": -1.14, "rev-vdW-DF2": -0.9, "optB88-vdW": -1.08, "RPBE": 0.2}, {"member": "bare W(110)", "note": "imidazole → C₃H₃N₂* + ½ H₂ (scission of one of its C–H bonds), up to 6.1 per nm².", "r²SCAN+rVV10": -1.8, "rev-vdW-DF2": -1.62, "optB88-vdW": -1.64}], "agreement": {"margin": 0.03, "all methods but RPBE": {"on_each_member's_sign": {"agree": 9, "disagree": 0}, "on_each_pair's_order": {"agree": 31, "disagree": 3, "too_close_to_tell": 2}}, "all methods": {"on_each_member's_sign": {"agree": 7, "disagree": 2}, "on_each_pair's_order": {"agree": 31, "disagree": 3, "too_close_to_tell": 2}}, "rev-vdW-DF2 against r²SCAN+rVV10": {"on_each_member's_sign": {"agree": 9, "disagree": 0}, "on_each_pair's_order": {"agree": 33, "disagree": 1, "too_close_to_tell": 2}, "mean_difference": 0.172, "mean_absolute_difference_as_percent_of_the_mean_size": 14.7, "mean_absolute_difference_in_changes_between_members_as_percent_of_their_mean_size": 13.1}, "optB88-vdW against r²SCAN+rVV10": {"on_each_member's_sign": {"agree": 9, "disagree": 0}, "on_each_pair's_order": {"agree": 31, "disagree": 2, "too_close_to_tell": 3}, "mean_difference": 0.0889, "mean_absolute_difference_as_percent_of_the_mean_size": 9.8, "mean_absolute_difference_in_changes_between_members_as_percent_of_their_mean_size": 21.1}, "HSE06-D3(BJ) against r²SCAN+rVV10": {"on_each_member's_sign": {"agree": 4, "disagree": 0}, "on_each_pair's_order": {"agree": 5, "disagree": 0, "too_close_to_tell": 1}, "mean_difference": -0.0225, "mean_absolute_difference_as_percent_of_the_mean_size": 2.8, "mean_absolute_difference_in_changes_between_members_as_percent_of_their_mean_size": 6.2}, "ωB97M-V against r²SCAN+rVV10": {"on_each_member's_sign": {"agree": 4, "disagree": 0}, "on_each_pair's_order": {"agree": 5, "disagree": 0, "too_close_to_tell": 1}, "mean_difference": -0.0325, "mean_absolute_difference_as_percent_of_the_mean_size": 3.9, "mean_absolute_difference_in_changes_between_members_as_percent_of_their_mean_size": 5.0}, "RPBE against r²SCAN+rVV10": {"on_each_member's_sign": {"agree": 1, "disagree": 2}, "on_each_pair's_order": {"agree": 3, "disagree": 0}, "mean_difference": 1.47, "mean_absolute_difference_as_percent_of_the_mean_size": 122.4, "mean_absolute_difference_in_changes_between_members_as_percent_of_their_mean_size": 18.4}}}]}